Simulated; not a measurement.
{"formula": "Mg3Si4O10(OH)2", "space_group": "P-1", "property": "Seebeck coefficient against doping and temperature", "of": {"carriers": "electrons"}, "method": {"name": "Boltzmann equation at a constant relaxation time, on r²SCAN's bands with spin–orbit coupling and without rVV10", "program": "The DFT code and BoltzTraP2 26.3.1", "known_error": "In our only tests with gaps over 1 eV in r²SCAN, on three oxides and TiCoSb, whose gaps reach 2.2 eV, it fell short of all 14 measured coefficients, typically by a third. Our checks add no k-points between the lines that a note describes, so a value can occasionally be off by several times what they show, above all where many bands cross near an edge, as in a supercell."}, "notes": ["Each mass is that of one parabolic band with as many electrons and the same conductivity or Seebeck coefficient.", "The values without an axis are for grains of all orientations side by side. In so low a symmetry the axes are the conductivity's principal ones, which are found anew at each doping and temperature.", "While one sign of carrier conducts, the coefficient depends on how the relaxation time changes with energy, and not on its length. The second set of values has scattering in proportion to the density of states, which in doped crystals missed measurements by more, nearly always falling short, and sometimes had the wrong sign.", "The highest power factor is sought among the dopings of 10¹⁷ to 10²¹ per cm³ that give the coefficient the carriers' own sign, and leave the Fermi level within 0.5 eV of the gap.", "Doping only moves the Fermi level in the static crystal's bands, which is crude at 10²¹ per cm³. Phonon drag and polarons are left out, and whether the crystal can be so doped or so heated isn't calculated.", "The remaining notes are on the crystal's structure and ground state.", "The gap in r²SCAN+rVV10 is typically 20 to 30% too narrow, by our tests."], "caution": "Some of these results are doubtful; see the notes after them.", "values": {"net_doping_per_cm3": [1e+18, 1e+19, 1e+20, 1e+21], "seebeck_coefficient_microvolt_per_K": {"300 K": [-403, -212, -68, null], "600 K": [-492, -297, -123, null], "900 K": [-546, -349, -165, null]}, "seebeck_coefficient_with_scattering_by_density_of_states_microvolt_per_K": {"300 K": [-358, -172, -44, null], "600 K": [-446, -252, -87, null], "900 K": [-497, -301, -123, null]}, "seebeck_coefficient_by_axis_microvolt_per_K": {"best conducting": {"300 K": [-403, -212, -68, null], "600 K": [-493, -297, -123, null], "900 K": [-546, -349, -165, null]}, "second": {"300 K": [-403, -212, -68, null], "600 K": [-493, -297, -123, null], "900 K": [-546, -349, -165, null]}, "third": {"300 K": [-402, -212, -67, null], "600 K": [-492, -297, -123, null], "900 K": [-545, -348, -164, null]}}, "conductivity_over_relaxation_time_1e18_per_ohm_m_s": {"300 K": [0.056, 0.56, 5.4, null], "600 K": [0.055, 0.55, 5.3, null], "900 K": [0.054, 0.54, 5.2, null]}, "conductivity_over_relaxation_time_by_axis_1e18_per_ohm_m_s": {"best conducting": {"300 K": [0.059, 0.59, 5.7, null], "600 K": [0.058, 0.58, 5.6, null], "900 K": [0.057, 0.56, 5.5, null]}, "second": {"300 K": [0.059, 0.58, 5.6, null], "600 K": [0.057, 0.57, 5.6, null], "900 K": [0.056, 0.56, 5.5, null]}, "third": {"300 K": [0.051, 0.51, 4.9, null], "600 K": [0.05, 0.5, 4.9, null], "900 K": [0.049, 0.49, 4.8, null]}}, "fermi_level_above_the_conduction_band_bottom_eV": {"300 K": [-0.05, 0.01, 0.15, null], "600 K": [-0.17, -0.04, 0.14, null], "900 K": [-0.3, -0.11, 0.11, null]}, "conductivity_mass_in_electron_masses": {"300 K": [0.5, 0.5, 0.52, null], "600 K": [0.51, 0.51, 0.53, null], "900 K": [0.52, 0.52, 0.54, null]}, "seebeck_mass_in_electron_masses": {"300 K": [0.49, 0.49, 0.5, null], "600 K": [0.5, 0.5, 0.5, null], "900 K": [0.5, 0.5, 0.5, null]}, "highest_power_factor_over_relaxation_time_1e10_W_per_m_K2_s": {"300 K": 2.9, "600 K": 8.1, "900 K": 15}, "doping_at_that_power_factor_per_cm3": {"300 K": 3e+19, "600 K": 9e+19, "900 K": 2e+20}, "seebeck_coefficient_at_that_power_factor_microvolt_per_K": {"300 K": -134, "600 K": -133, "900 K": -136}, "gap_of_these_bands_eV": 6.16}, "structure": {"cell": {"a": 5.274, "b": 5.273, "c": 9.343, "alpha": 84.03, "beta": 79.78, "gamma": 60.15}, "sites": [["Mg", "1a", 0, 0, 0], ["Mg", "2i", 0.3334, 0.3334, 0.9998], ["H", "2i", 0.0649, 0.3403, 0.7808], ["Si", "2i", 0.2464, 0.9888, 0.2952], ["Si", "2i", 0.4206, 0.6781, 0.7048], ["O", "2i", 0.0335, 0.3379, 0.8854], ["O", "2i", 0.1044, 0.8795, 0.6466], ["O", "2i", 0.2987, 0.9958, 0.1188], ["O", "2i", 0.3689, 0.6717, 0.8812], ["O", "2i", 0.3633, 0.1849, 0.3555], ["O", "2i", 0.4282, 0.6532, 0.3535]], "relaxed_in": "r²SCAN+rVV10", "starting_structure": "a measured one from the Crystallography Open Database"}, "ground_state": {"method": "r²SCAN+rVV10", "program": "dft", "energy_above_hull_meV_per_atom": 0, "magnetic_order": "none"}, "notes_on_the_results": {"notes": ["The bands have a gap of 6.16 eV, against a gap of 6.17 eV without spin–orbit coupling. Without spin–orbit coupling the ground state has a narrower gap, of 6.07 eV, but these bands' own was kept.", "Within 0.3 eV of their bottom, the conduction bands have minima at Γ (one valley).", "The sums count the calculated bands' states within 1.2 eV of the band edges, with BoltzTraP2's limit on the Fermi function's argument (fd._FD_XMAX) set to 60. For the second set, our script finds the mean squared velocity at each energy in bins of 0.005 meV, on up to eight randomly shifted k-meshes.", "BoltzTraP2 interpolated the bands from 681 k-points that symmetry leaves distinct, and misses further points near the edges by about 1 meV. The crystal's lattice planes lie up to 9.2 Å apart, so each k-point near a band edge was put on a line of 16 across the zone, at right angles to those planes. As a check, the sums were repeated with lines of half as many, and with a Fourier series that is smoother from one line to the next, each time with other random shifts. That changes the given tables of Seebeck coefficients and conductivities by 1% or less, with a coefficient's size taken as at least 86 μV/K and at most 500.", "A null Seebeck coefficient at one doping is where the Fermi level would lie over 0.5 eV beyond the gap, which wasn't calculated."]}, "run_times": {"this_property": ["r²SCAN single point (21 atoms, 60 k-points): 14 s on 4 vCPUs (AMD EPYC).", "r²SCAN single point (21 atoms, 196 k-points): 12 s on 16 vCPUs (AMD EPYC).", "r²SCAN single point with band energies, 2 runs (21 atoms, 60 k-points): 6 s (bands at 14 k-points) and 15 s (bands at 169 k-points) on 16 vCPUs (AMD EPYC).", "r²SCAN+SOC single point with band energies, 3 runs (21 atoms, 60 k-points): from 20 s (bands at 20 k-points) to 69 s (bands at 91 k-points) on 16 vCPUs (Intel Xeon), summing to 2.2 min.", "r²SCAN+SOC single point with band energies, 3 runs (21 atoms, 60 k-points): from 50 s (bands at 169 k-points) to 2.2 min (bands at 170 k-points) on 16 vCPUs (Intel Xeon), summing to 4.7 min.", "BoltzTraP2, band interpolation and Boltzmann transport, 3 runs (21 atoms, 14 bands): from 45 s to 47 s (both of those: 681 irreducible k-points) on 4 vCPUs (AMD EPYC), summing to 2.3 min.", "BoltzTraP2, band interpolation and search for valleys (21 atoms, 14 bands, 178 irreducible k-points): 4 s on 4 vCPUs (AMD EPYC).", "Together these used 2.2 vCPU-hours."]}}